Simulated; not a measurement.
{"material": "amorphous Hf₉₁Si₉ oxynitride with 22% N", "nominal_atomic_percent": {"Hf": 32.48, "N": 14.15, "O": 50.16, "Si": 3.21}, "how_its_cells_were_made": "The learned potential PET-MAD-S 1.6 cooled 6 melts of about 99 atoms (starting temperature 4300 to 4500 K) at 96 to 290 K/ps, with its pressure corrected to DFT's, to 45% of their starting temperature, and then to 300 K in a few ps. VASP, in r²SCAN+rVV10 without spin, then relaxed each glass's atoms and volume at 0 K. Springs kept the hot anions from pairing. So fast a quench leaves more disorder than a real glass has, and the composition may really crystallise or unmix.", "cell": "Number 4 of 6. One cell's values scatter about the glass's.", "atoms_in_the_cell": {"Hf": 32, "N": 14, "O": 51, "Si": 4}, "structure": {"method": "A learned potential's quench, last relaxed in r²SCAN+rVV10 by our DFT code.", "cubic_cell_side_angstrom": 10.809, "positions_angstrom": {"Hf": [[1.9, 10.01, 0.41], [4.52, 9.33, 8.75], [4.95, 0.51, 0.51], [6.45, 9.86, 5.79], [1.17, 8.45, 4.3], [3.28, 3.17, 2.63], [6.65, 4.19, 9.69], [4.09, 3.92, 6.93], [9.05, 2.7, 3.91], [7.38, 3.56, 6.68], [10.33, 3.64, 7.91], [8.79, 5.19, 1.25], [9.57, 9.88, 9.79], [0.6, 0.33, 3.09], [7.31, 1.1, 8.98], [8.08, 0.34, 1.92], [9.29, 0.19, 6.02], [3.55, 6.23, 4.62], [5.56, 6.66, 7.22], [10.32, 5.68, 4.94], [3.2, 9.65, 5.98], [8.58, 8.66, 3.9], [1.79, 1.31, 8.43], [10.45, 8.08, 1.55], [3.87, 6.77, 10.64], [3.86, 3.08, 10.28], [4.96, 8.73, 2.5], [1.06, 5.14, 10.67], [10.53, 1.88, 0.28], [1.55, 6.36, 7.42], [1.22, 2.77, 5.25], [6.62, 6.12, 3.53]], "N": [[0.44, 1.93, 7.03], [5.82, 4.55, 7.79], [8.22, 3.08, 8.49], [8.29, 8.97, 6.17], [1.12, 0.87, 1.23], [8.06, 4.49, 3.17], [8.68, 0.7, 10.7], [9.32, 9.64, 2.21], [5.04, 8.71, 6.76], [1.24, 9.13, 2.35], [5.57, 7.81, 0.76], [8.0, 7.09, 2.05], [3.5, 5.85, 6.71], [5.81, 2.27, 9.8]], "O": [[8.2, 8.52, 10.47], [3.23, 0.88, 10.19], [6.44, 8.49, 3.96], [0.57, 0.22, 9.58], [9.09, 4.46, 6.22], [4.71, 6.71, 2.97], [10.35, 9.63, 4.77], [10.5, 1.39, 4.69], [1.81, 2.07, 3.42], [10.39, 6.27, 0.66], [5.64, 5.89, 5.26], [7.37, 3.64, 0.83], [3.72, 10.04, 1.51], [7.95, 10.67, 4.32], [9.69, 1.64, 2.31], [4.57, 2.32, 1.23], [2.42, 6.01, 9.24], [4.47, 1.91, 3.56], [6.22, 10.4, 1.84], [5.55, 2.79, 5.82], [7.52, 5.96, 10.57], [4.75, 0.15, 5.29], [3.15, 2.18, 5.92], [10.34, 7.29, 3.53], [5.01, 7.34, 8.98], [3.07, 3.05, 8.41], [3.13, 8.71, 10.04], [1.9, 10.46, 4.71], [9.13, 10.72, 8.07], [7.57, 6.68, 7.51], [2.27, 6.4, 0.96], [10.28, 3.85, 0.78], [7.2, 2.05, 2.93], [6.82, 0.48, 7.12], [3.35, 8.32, 4.3], [3.11, 10.6, 7.78], [1.88, 8.27, 6.68], [0.29, 8.8, 10.6], [10.21, 6.96, 6.63], [4.8, 4.87, 10.43], [0.66, 2.87, 9.53], [0.07, 5.36, 8.8], [0.87, 4.55, 6.44], [5.89, 10.41, 9.69], [8.3, 2.04, 5.66], [3.02, 4.32, 4.26], [8.34, 6.69, 4.94], [10.7, 3.93, 4.05], [1.47, 6.45, 4.83], [5.5, 4.35, 2.74], [2.41, 3.73, 0.77]], "Si": [[6.81, 3.5, 2.36], [4.52, 1.73, 5.1], [8.61, 7.37, 6.51], [7.23, 7.49, 0.51]]}}, "density": {"method": "The volume that VASP's r²SCAN+rVV10 gave after the learned potential's quench.", "known_error": "It was 4% from the measured density (root mean square) in 45 oxide glasses and dense films.", "g_per_cm3": 8.99}, "thermal_conductivity": {"method": "Calculated by the harmonic theory of Allen and Feldman, in r²SCAN+rVV10 without spin, by our plane-wave PAW DFT code. That relaxed the cell's atoms again at its volume, to 0.003 eV/Å, and found its force constants by perturbation theory, at 500 eV and Γ. They were interpolated to 4×4×4 wavevectors, with the long-ranged forces of the Born charges. A mode's diffusivity sums its couplings to the others by the heat flux, and we gave that sum's delta function a Gaussian's standard deviation of 1.2 meV, which is four spacings of the lower half of the modes. The modes have Bose–Einstein statistics, and the structure is frozen at every temperature. Anharmonicity, the long free paths of sound waves, any electrons' heat and a film's interfaces are left out.", "known_error": "It usually reads low, and it failed its check on films. For about 55 bulk oxide glasses at room temperature, it gave a median 0.8 of the measured value, and 0.65 to 1.1 for eight in ten. About a quarter of those were measured as diffusivities, which we multiplied by our own heat capacities. For 19 oxide and nitride films the median was 0.8 too, but that range was 0.5 to 1.6, and it predicted the changes between one laboratory's films no better than assuming none. In–Zn and In–Ga–Zn oxides read 0.45 to 0.75, and no oxide of Hf or Zr could be checked. Other temperatures are nearly unchecked, and the cold values can be much lower still, as Si₃N₄'s was at 100 K.", "at_300_k_w_per_m_k": 0.764, "along_x_y_and_z_at_300_k_w_per_m_k": [0.74, 0.786, 0.765], "by_temperature_w_per_m_k": {"100 K": 0.384, "150 K": 0.52, "200 K": 0.626, "250 K": 0.705, "300 K": 0.764, "400 K": 0.838, "500 K": 0.88, "600 K": 0.906}}, "dielectric_response": {"method": "Perturbation theory in r²SCAN+rVV10 by our DFT code, on a shifted 2×2×2 mesh, with the ions' part from the harmonic modes at Γ. One soft mode can dominate that part in a cell.", "known_error": "These weren't themselves checked against measurements. In 356 oxide cells both constants were a median 2% above those of a method in VASP, whose static constant erred by about 25% against measured oxides. That one was 1.6 to 1.8 times too high for five of nine films with much La or Zr, and only 0.4 to 0.6 of the four highest measured constants, those of Nb₂O₅, SrTa₂O₆, LaLuO₃ and a bismuth borate.", "electronic_dielectric_constant": 4.77, "static_dielectric_constant": 20.1, "mean_born_charges_e": {"Hf": 4.87, "N": -3.02, "O": -2.5, "Si": 3.46}}, "notes_on_the_results": {"remarks": ["1 of the 6 melts showed Bragg peaks at first, and ended amorphous only when cooled again, faster."]}, "run_times": ["r²SCAN+rVV10 relaxation, perturbation theory with a field and Allen–Feldman sums in our DFT code (101 atoms): 910 s on 16 vCPUs (AMD EPYC)."]}